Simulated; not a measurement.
{"formula": "Pt4GaAl3", "space_group": "R3", "property": "plasma frequency and Fermi velocity", "method": {"name": "r²SCAN", "program": "The DFT code and BoltzTraP2 26.3.1", "known_error": "In our tests on 28 metals, its plasma frequencies missed the measured ones by 13% in the median and were mostly too high, most of all in the magnets Fe and FeSn, at 1.7 and 2.6 times the measured."}, "notes": ["BoltzTraP2 interpolated the bands from 892 irreducible k-points. The sums over the Fermi surface are at 300 K, without spin–orbit coupling. The plasma frequency is Drude's, unscreened. All electrons are taken to have one mean free path λ, which isn't calculated. Correlations that make electrons heavier are left out."], "values": {"plasma_frequency_eV": 2.97, "rms_fermi_velocity_1e5_m_per_s": 5.41, "resistivity_times_mean_free_path_1e-16_ohm_m2": 32.7, "lowest_plasma_frequency_eV": 2.95, "highest_plasma_frequency_eV": 2.99, "resistivity_times_mean_free_path_along_best_axis_1e-16_ohm_m2": 31.7, "resistivity_times_mean_free_path_along_worst_axis_1e-16_ohm_m2": 33.2}, "structure": {"cell": {"a": 6.91, "c": 8.473}, "sites": [["Pt", "3a", 0, 0, 0], ["Pt", "9b", 0.0374, 0.7689, 0.4599], ["Ga", "3a", 0, 0, 0.6889], ["Al", "9b", 0.1054, 0.3972, 0.8968]], "relaxed_in": "r²SCAN", "starting_structure": "a calculated one from the Open Quantum Materials Database"}, "ground_state": {"method": "r²SCAN", "program": "dft", "energy_above_hull_meV_per_atom": 10, "magnetic_order": "none"}, "notes_on_the_results": {"notes": ["The plasma frequency is 2.95 eV in the ab plane and 2.99 along c, with a root mean square of 2.97. On their own k-mesh, these sums have 0.17 states per eV and atom at the Fermi level.", "The resistivity times λ is 33.2 × 10⁻¹⁶ Ω m² in the ab plane and 31.7 along c, with a harmonic mean of 32.7."]}, "run_times": {"this_property": ["r²SCAN single point with band energies (8 atoms, 432 k-points, bands at 120 k-points): 22 s on 4 vCPUs (AMD EPYC).", "r²SCAN single point with band energies, 4 runs (8 atoms, 432 k-points): from 13 s (bands at 342 k-points) to 18 s (bands at 892 k-points) on 16 vCPUs (AMD EPYC), summing to 60 s.", "BoltzTraP2, band interpolation and Boltzmann transport, 3 runs (8 atoms, 4 bands): from 4 s (120 irreducible k-points) to 7 s (892 irreducible k-points) on 4 vCPUs (AMD EPYC), summing to 16 s.", "Together these used 19 vCPU-minutes."]}}